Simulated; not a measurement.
{"material": "amorphous SiO₂/largely crystalline HfO₂ with an oxide layer of W, at 10.9×10¹⁴ cations/cm²", "family": "thinner and thicker dipole layers between amorphous silica and largely crystalline hafnia", "design": {"dopant": "W", "codopant": null, "share": 50, "cations": 12}, "added_cations_1e14_per_cm2": {"W": 10.88}, "method": "Learned potentials made this structure. NEP89 quenched the two films, and PET-MAD relaxed them, and then, with every mass set to 25 u, melted the middle of the stack at 5000 K, held it at 3200 K for 4.5 ps, cooled it to 1400 K in 9 ps and then to 100 K, and relaxed it. r²SCAN at 500 eV (PAW, Γ point, dipole correction) then relaxed it for up to 12 steps, towards 0.12 eV/Å. Atoms tagged 0 stayed where the potentials put them, and those tagged 2 moved as one body. The undoped stacks' and crystalline oxides' values were calculated beforehand in the DFT code, with the same PAW files. A threshold shift is the vacuum step of a blank, which is the same stack with a layer of HfO₂, less this stack's. Each film's order is measured by the strongest Bragg peak of its outermost 12 cations, which is 1 in a perfect crystal. With only that many atoms, even a glass has a sizeable peak by chance. They are mostly atoms that are held during the melt, so either film can be less ordered nearer the layer. A cell counts only if a chain of bonds to oxygen joins the silica to the hafnia. By our own rule, a bond is within 1.25 times the sum of two covalent radii, or 3.1 Å for Ag, Cd, Hg, Tl, Pb, Bi and Po. This test wasn't applied to the blank's cells, or to those of the check against measurements. The blank's layer has as many cations as this one. What HSE06 adds to the blank is taken from a blank with eight.", "check_against_measurements": "At this dose the method failed its check. With La, Al and Y, mean shifts from the blank were 0.37 V off, where predicting no shift gives 0.29, though the three came out in the measured order. From the stack with no layer, which wasn't the check's zero, they were 0.20 V off. The measured values were interpolated or scaled from other doses, and the other elements and quantities are unchecked at this one. No measured shift was compared for W.", "limits": "There is no silicon channel, gate metal or fixed charge, and the layer was put at the interface by hand. The potentials have no explicit long-range electrostatics. PET-MAD's energies favour large dipoles more than r²SCAN's do, so it probably exaggerates differences between layers. The slab's free faces can set its gap. The melt's height is fixed by an assumed volume for each oxide, which the added thickness mostly repeats.", "zero_of_the_shifts": "The blank only adds HfO₂ to HfO₂, which should shift nothing, yet its vacuum step lies 0.41 ± 0.05 V from that of the stack with no layer, for an unknown cause. So the zero of these shifts is unsure by about that much, and those from the blank were mostly more negative than the measured ones. This layer's mean shift is negative from the blank and positive from the stack with no layer, so the calculation doesn't show which way it moves a threshold.", "threshold_shift_of_all_cells_V": {"mean": -0.392, "standard_error": 0.086, "cells": 108, "mean_from_the_stack_with_no_layer": 0.01}, "r2SCAN": {"vacuum_step_hafnia_less_silica_eV": -1.143, "slab_gap_eV": 2.599, "highest_filled_state_shares": {"Si": 0.0, "O": 0.95, "Hf": 0.05, "W": 0.0}, "lowest_empty_state_shares": {"Si": 0.0, "O": 0.36, "Hf": 0.06, "W": 0.58}, "threshold_shift_V": -0.12, "largest_force_left_eV_per_angstrom": 0.098, "dopants": {"W": {"effective_coordination_number": 4.4, "oxygen_bond_angstrom": 1.824, "share_of_its_oxygens_on_Si": 0.05, "share_of_its_oxygens_on_Hf": 0.43}}, "strongest_Bragg_peak_of_the_outermost": {"Hf": 1.0, "Si": 0.55}, "fewest_bonds_to_cut_to_part_the_films": 2, "Si_O_Si_bridges": 47, "oxygens_on_one_Si": 2, "O_O_bonds": 0}, "structure_from_the_learned_potentials": {"cell_angstrom": [10.5, 10.5, 33.0], "elements": "Si Si O O Si O Si O Si Si O O O O O O Si O O Si O O Si O O O O O Si O O O O Si O O Si Si O O Si O Si Si O O Si Si O O O O O O Si O O O O O O O Si O O Si O Si Si O O Si O O O Hf Hf O Hf Hf O Hf Hf O O O O O O Hf O O O O O O O O O Hf Hf O O O Hf Hf O O O Hf O O O O Hf O Hf O O Hf Hf O Hf Hf Hf Hf O O O O O Hf O Hf O O O O O Hf O O O Hf O O O O O O O W O W O W O O O O O W O O W O O W O W W O O O O O W O O O O O O O O W O O W W O O", "tags": "101011110001111000100001101100000001100111100011101010011100011000010001112212221112122122111221222121121112122221211122121121211122221121211122111111111111111111111111111111111111111111111111", "positions_angstrom": [[0.369, 4.977, 11.123], [3.743, 7.962, 6.232], [9.142, 7.605, 12.936], [6.683, 7.696, 8.128], [8.7, 6.062, 13.096], [1.343, 8.051, 9.437], [6.06, 9.666, 12.109], [2.698, 5.625, 9.263], [7.82, 4.75, 7.286], [2.595, 2.684, 7.562], [5.491, 1.182, 6.399], [2.396, 0.629, 12.483], [3.005, 9.422, 17.529], [5.075, 0.345, 12.771], [5.924, 9.874, 10.495], [7.615, 5.301, 8.804], [2.109, 6.927, 8.542], [10.08, 1.79, 8.398], [6.054, 6.698, 10.528], [6.416, 6.373, 9.012], [4.412, 10.348, 8.361], [3.906, 3.559, 7.881], [4.159, 0.345, 6.824], [5.026, 9.769, 15.733], [5.583, 8.155, 12.583], [9.396, 4.462, 7.122], [3.717, 2.912, 12.605], [4.185, 1.297, 10.566], [6.806, 7.455, 6.516], [1.114, 6.364, 7.41], [6.284, 1.548, 8.895], [2.072, 2.208, 8.998], [2.573, 7.153, 5.38], [4.028, 4.717, 9.002], [5.128, 5.672, 8.349], [0.162, 3.623, 10.252], [10.231, 7.776, 9.565], [6.64, 1.864, 7.33], [7.368, 5.939, 6.26], [1.93, 4.849, 11.748], [0.781, 0.686, 12.258], [9.768, 5.085, 12.335], [9.123, 9.007, 12.155], [9.496, 8.738, 6.588], [3.752, 9.564, 5.932], [1.523, 3.654, 6.888], [3.855, 1.316, 12.156], [0.566, 2.197, 9.602], [4.286, 4.109, 10.452], [0.493, 5.216, 5.192], [7.132, 5.908, 12.699], [6.892, 3.44, 7.053], [0.068, 1.815, 13.206], [9.544, 8.254, 8.149], [1.056, 6.641, 5.818], [10.376, 6.218, 10.136], [9.361, 8.66, 10.589], [0.478, 1.049, 10.721], [3.296, 7.754, 7.797], [2.926, 1.389, 6.671], [8.011, 1.134, 6.932], [7.683, 9.759, 12.406], [3.536, 4.397, 11.876], [10.473, 7.84, 5.635], [5.292, 7.533, 5.9], [9.605, 1.288, 6.904], [10.063, 10.273, 6.522], [5.217, 0.521, 9.59], [0.107, 3.94, 6.184], [7.954, 8.522, 6.046], [10.096, 2.412, 5.796], [5.769, 6.579, 12.121], [3.308, 2.441, 23.842], [3.74, 6.734, 18.914], [1.925, 4.08, 25.991], [8.644, 0.578, 27.372], [6.968, 2.335, 22.397], [4.643, 7.584, 25.797], [3.398, 0.581, 27.382], [6.059, 2.33, 26.272], [1.138, 0.772, 19.49], [1.799, 9.104, 22.363], [1.869, 2.55, 22.415], [9.895, 4.083, 25.786], [0.603, 2.374, 24.104], [9.894, 0.581, 25.79], [4.694, 2.334, 27.748], [5.772, 9.268, 24.144], [4.644, 0.584, 25.794], [0.811, 5.831, 26.272], [2.779, 1.663, 15.806], [9.273, 9.825, 19.302], [8.212, 7.612, 22.096], [9.892, 7.582, 25.787], [1.924, 7.582, 25.992], [6.567, 6.048, 20.125], [9.942, 2.333, 27.746], [7.502, 9.332, 27.796], [7.501, 5.826, 27.801], [6.966, 9.347, 22.377], [6.058, 9.331, 26.274], [7.492, 3.399, 17.888], [9.213, 4.758, 19.729], [2.251, 2.331, 27.808], [9.559, 7.651, 23.621], [9.683, 0.584, 23.497], [2.972, 7.22, 22.186], [2.252, 9.331, 27.807], [0.55, 9.293, 24.082], [3.396, 7.581, 27.384], [7.173, 0.58, 25.981], [4.644, 4.088, 25.797], [1.924, 0.581, 25.994], [3.276, 9.2, 23.791], [0.811, 2.33, 26.276], [5.804, 2.417, 24.114], [7.058, 5.848, 22.347], [5.812, 5.844, 24.111], [9.943, 9.327, 27.747], [8.647, 7.577, 27.373], [9.572, 4.006, 23.62], [7.5, 2.328, 27.795], [4.215, 0.552, 23.698], [4.482, 7.562, 23.707], [0.81, 9.33, 26.275], [4.043, 0.654, 16.929], [7.174, 4.081, 25.982], [5.644, 1.813, 16.448], [3.158, 5.832, 24.189], [2.419, 0.563, 22.46], [7.17, 7.578, 25.988], [3.396, 4.08, 27.383], [9.942, 5.828, 27.743], [8.647, 4.078, 27.371], [0.594, 5.837, 24.226], [8.514, 2.243, 23.865], [4.693, 5.831, 27.758], [2.966, 4.43, 22.2], [2.25, 5.831, 27.803], [4.487, 4.118, 23.705], [0.595, 7.251, 22.245], [8.572, 5.828, 23.839], [4.695, 9.333, 27.753], [6.056, 5.828, 26.28], [7.302, 7.759, 15.561], [6.233, 2.348, 20.358], [8.181, 0.626, 21.914], [0.71, 3.462, 18.067], [9.214, 2.41, 16.644], [0.618, 4.406, 22.248], [10.484, 9.911, 21.703], [2.056, 3.149, 16.76], [5.712, 4.171, 22.171], [9.317, 3.689, 18.413], [8.487, 9.428, 23.828], [4.634, 2.349, 19.596], [10.191, 7.65, 15.993], [0.001, 1.872, 21.772], [4.828, 4.204, 19.017], [5.743, 8.07, 18.064], [7.252, 10.242, 17.494], [7.269, 2.539, 16.168], [4.761, 0.691, 18.88], [3.274, 2.439, 18.06], [1.835, 5.836, 22.824], [2.486, 9.02, 20.358], [10.438, 9.844, 12.617], [8.846, 6.688, 16.294], [0.713, 3.075, 15.422], [5.466, 5.888, 18.773], [7.699, 9.115, 18.727], [8.121, 1.466, 14.782], [3.413, 2.336, 20.839], [0.143, 0.232, 15.541], [6.784, 9.283, 20.247], [8.171, 4.036, 22.131], [10.0, 1.692, 14.996], [2.822, 4.611, 16.376], [5.6, 0.543, 22.298], [4.459, 5.642, 12.467], [9.418, 5.202, 17.158], [1.047, 7.579, 18.465], [8.794, 5.739, 14.676], [6.945, 3.891, 15.21], [9.239, 2.068, 19.427], [10.153, 0.705, 20.31], [8.339, 7.546, 18.011], [5.729, 7.582, 22.19], [2.592, 8.2, 18.79], [5.646, 8.155, 16.22], [4.474, 7.052, 15.678], [6.378, 5.746, 17.304]]}, "structure_after_r2SCAN": {"cell_angstrom": [10.5, 10.5, 33.0], "elements": "Si Si O O Si O Si O Si Si O O O O O O Si O O Si O O Si O O O O O Si O O O O Si O O Si Si O O Si O Si Si O O Si Si O O O O O O Si O O O O O O O Si O O Si O Si Si O O Si O O O Hf Hf O Hf Hf O Hf Hf O O O O O O Hf O O O O O O O O O Hf Hf O O O Hf Hf O O O Hf O O O O Hf O Hf O O Hf Hf O Hf Hf Hf Hf O O O O O Hf O Hf O O O O O Hf O O O Hf O O O O O O O W O W O W O O O O O W O O W O O W O W W O O O O O W O O O O O O O O W O O W W O O", "tags": "101011110001111000100001101100000001100111100011101010011100011000010001112212221112122122111221222121121112122221211122121121211122221121211122111111111111111111111111111111111111111111111111", "positions_angstrom": [[0.406, 4.997, 11.14], [3.743, 7.962, 6.232], [9.215, 7.659, 12.976], [6.683, 7.696, 8.128], [8.807, 6.113, 13.192], [1.351, 8.061, 9.429], [6.089, 9.655, 12.099], [2.697, 5.623, 9.26], [7.82, 4.75, 7.286], [2.595, 2.684, 7.562], [5.491, 1.182, 6.399], [2.447, 0.606, 12.469], [3.577, 9.41, 17.861], [5.115, 0.333, 12.769], [5.939, 9.863, 10.487], [7.615, 5.301, 8.804], [2.109, 6.927, 8.542], [10.08, 1.79, 8.398], [6.154, 6.642, 10.564], [6.416, 6.373, 9.012], [4.412, 10.348, 8.361], [3.906, 3.559, 7.881], [4.159, 0.345, 6.824], [5.584, 9.79, 16.064], [5.63, 8.144, 12.572], [9.396, 4.462, 7.122], [3.759, 2.903, 12.606], [4.212, 1.297, 10.568], [6.806, 7.455, 6.516], [1.114, 6.364, 7.41], [6.284, 1.548, 8.895], [2.072, 2.208, 8.998], [2.573, 7.153, 5.38], [4.028, 4.717, 9.002], [5.128, 5.672, 8.349], [0.183, 3.651, 10.255], [10.243, 7.786, 9.569], [6.64, 1.864, 7.33], [7.368, 5.939, 6.26], [1.978, 4.855, 11.757], [0.834, 0.727, 12.276], [9.827, 5.126, 12.371], [9.158, 9.045, 12.17], [9.496, 8.738, 6.588], [3.752, 9.564, 5.932], [1.523, 3.654, 6.888], [3.9, 1.307, 12.156], [0.567, 2.219, 9.603], [4.302, 4.114, 10.449], [0.493, 5.216, 5.192], [7.216, 5.954, 12.838], [6.892, 3.44, 7.053], [0.278, 1.896, 13.285], [9.544, 8.254, 8.149], [1.056, 6.641, 5.818], [10.399, 6.233, 10.152], [9.406, 8.684, 10.608], [0.488, 1.102, 10.755], [3.296, 7.754, 7.797], [2.926, 1.389, 6.671], [8.011, 1.134, 6.932], [7.705, 9.769, 12.402], [3.583, 4.394, 11.886], [10.473, 7.84, 5.635], [5.292, 7.533, 5.9], [9.605, 1.288, 6.904], [10.063, 10.273, 6.522], [5.229, 0.512, 9.587], [0.107, 3.94, 6.184], [7.954, 8.522, 6.046], [10.096, 2.412, 5.796], [5.857, 6.562, 12.159], [3.975, 2.512, 24.161], [4.33, 6.758, 19.264], [2.592, 4.151, 26.323], [9.311, 0.65, 27.705], [7.632, 2.406, 22.709], [5.31, 7.656, 26.13], [4.065, 0.652, 27.715], [6.726, 2.401, 26.605], [1.73, 0.807, 19.774], [2.474, 9.188, 22.71], [2.543, 2.624, 22.73], [10.562, 4.154, 26.119], [1.256, 2.413, 24.416], [10.561, 0.653, 26.123], [5.361, 2.405, 28.081], [6.445, 9.341, 24.462], [5.31, 0.656, 26.127], [1.478, 5.902, 26.605], [3.239, 1.548, 16.077], [9.917, 9.851, 19.624], [8.897, 7.667, 22.424], [10.559, 7.653, 26.12], [2.591, 7.654, 26.325], [7.155, 6.084, 20.427], [10.609, 2.404, 28.079], [8.169, 9.403, 28.129], [8.168, 5.898, 28.134], [7.639, 9.408, 22.674], [6.725, 9.402, 26.607], [7.989, 3.37, 18.165], [9.793, 4.795, 19.873], [2.918, 2.402, 28.14], [10.23, 7.722, 23.954], [10.358, 0.652, 23.82], [3.655, 7.294, 22.537], [2.919, 9.403, 28.14], [1.213, 9.384, 24.411], [4.063, 7.652, 27.717], [7.84, 0.652, 26.313], [5.311, 4.159, 26.129], [2.59, 0.652, 26.327], [3.949, 9.283, 24.134], [1.478, 2.402, 26.608], [6.468, 2.478, 24.436], [7.738, 5.913, 22.693], [6.471, 5.915, 24.437], [10.61, 9.398, 28.079], [9.314, 7.648, 27.706], [10.239, 4.067, 23.946], [8.167, 2.4, 28.128], [4.898, 0.628, 24.029], [5.165, 7.649, 24.042], [1.477, 9.401, 26.608], [4.552, 0.649, 17.243], [7.841, 4.152, 26.315], [6.134, 1.821, 16.706], [3.81, 5.904, 24.548], [3.111, 0.64, 22.773], [7.837, 7.65, 26.321], [4.063, 4.152, 27.716], [10.609, 5.899, 28.076], [9.314, 4.149, 27.704], [1.254, 5.913, 24.556], [9.17, 2.298, 24.164], [5.36, 5.903, 28.091], [3.653, 4.517, 22.54], [2.917, 5.903, 28.136], [5.163, 4.18, 24.039], [1.269, 7.337, 22.6], [9.233, 5.892, 24.169], [5.362, 9.404, 28.086], [6.723, 5.9, 26.612], [7.811, 7.846, 15.801], [6.779, 2.42, 20.682], [8.866, 0.703, 22.172], [1.213, 3.45, 18.208], [9.673, 2.466, 16.807], [1.292, 4.475, 22.603], [11.155, 9.993, 22.031], [2.583, 3.094, 16.952], [6.396, 4.229, 22.512], [9.833, 3.662, 18.612], [9.151, 9.512, 24.125], [5.227, 2.435, 19.848], [10.74, 7.507, 16.072], [0.673, 1.972, 22.037], [5.422, 4.264, 19.22], [6.327, 8.098, 18.402], [7.857, 10.303, 17.847], [7.703, 2.632, 16.398], [5.338, 0.763, 19.157], [3.797, 2.464, 18.294], [2.52, 5.912, 23.181], [3.12, 9.076, 20.698], [10.436, 9.93, 12.646], [9.328, 6.668, 16.436], [1.237, 3.018, 15.564], [6.084, 5.968, 19.056], [8.359, 9.138, 19.015], [8.502, 1.668, 14.932], [3.997, 2.437, 21.087], [0.483, 0.261, 15.589], [7.452, 9.26, 20.549], [8.859, 4.107, 22.442], [10.415, 1.781, 15.126], [3.366, 4.521, 16.49], [6.284, 0.612, 22.623], [4.544, 5.612, 12.484], [9.858, 5.164, 17.279], [1.621, 7.597, 18.859], [9.065, 5.819, 14.77], [7.279, 4.043, 15.575], [9.83, 2.093, 19.673], [10.768, 0.768, 20.64], [8.981, 7.627, 18.163], [6.412, 7.649, 22.522], [3.172, 8.217, 19.151], [6.191, 8.178, 16.554], [5.018, 7.065, 16.033], [7.034, 5.834, 17.607]]}, "notes_on_the_results": {"note": "This is one small cell. Its step scatters from cell to cell by 0.6 to 1.2 V, depending on the layer, so only the mean of many is a prediction. A state's shares are as the DFT code divides it among the atoms, and another division would give other shares. In 25 of the 108 cells in the mean, cutting 3 bonds or fewer would part the two films. The other 83 have a mean shift of −0.36 ± 0.10 V."}, "run_times": ["melt and quench of 2 cells with the learned potential PET-MAD, 64 runs (192 atoms): 2,823 to 6,207 s each on 4 vCPUs (AMD EPYC, Intel Xeon).", "r²SCAN relaxation, 128 runs (192 atoms): 179 to 1,510 s each on 16 vCPUs (AMD EPYC, Intel Xeon).", "HSE06 single point, 4 runs (192 atoms): 663 to 1,367 s each on 16 vCPUs (AMD EPYC, Intel Xeon)."]}